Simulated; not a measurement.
{"formula": "C6H6BClO2", "space_group": "P2_1/c", "property": "orbital make-up of the electronic states", "method": {"name": "r²SCAN+rVV10, with Löwdin's projections of the states", "program": "our DFT code", "known_error": "In our tests on 61 crystals, our DFT code and VASP agreed within 0.05 eV on a centre and 1 point on a share nine times in ten, but another choice of orbitals often changes a share by 10 to 60% of itself, and typically moves a centre by 0.1 eV, or by 0.3 for an early metal's d and 0.7 for a metal's p."}, "notes": ["Our DFT code projects the states on free atoms' orbitals, made orthogonal by Löwdin's method, and our own script averages over energy, so counts and shares are approximate.", "A shell's centre is the mean energy of the middle 80% of its filled states, over all its element's atoms, and its marks are the means around their 10% and 90% points. Its count includes its share of the bonds, so a formally empty shell has one too.", "What a shell has below the lowest energy that is counted, as in the 2s bands of N, O and F, is left out, so its count can be short.", "Energies are from the valence-band top, and states are counted down to −12 eV. A shell may have gaps between its marks, so its centre is a mean and needn't be a level. Weight in a distant band can pull a mark far out, and the centre too.", "The shares of the highest filled and the lowest empty state are means over any states that are degenerate with them. Those within 0.3 eV can differ, since a flatter band nearby can outweigh that state.", "The rest of the states lies in shells that aren't named, such as most elements' outer s, or in no orbital, as between the atoms.", "The remaining notes are on the crystal's structure and ground state.", "In a crystal of molecules, the gap in r²SCAN+rVV10 was typically 35 to 45% narrower than by G₀W₀ in our tests."], "caution": "The crystal's structure or ground state is in some doubt; see the notes after the results.", "values": {"filled_shells": {"C 2p": {"electrons_per_atom": 2.8, "centre_eV": -4.05, "lower_mark_eV": -8.8, "upper_mark_eV": -0.4}, "H 1s": {"electrons_per_atom": 0.6, "centre_eV": -5.78, "lower_mark_eV": -9.4, "upper_mark_eV": -2.6}, "B 2p": {"electrons_per_atom": 1.3, "centre_eV": -5.03, "lower_mark_eV": -8.4, "upper_mark_eV": -2.2}, "O 2p": {"electrons_per_atom": 4.9, "centre_eV": -4.53, "lower_mark_eV": -8.6, "upper_mark_eV": -2.1}, "Cl 3p": {"electrons_per_atom": 5.1, "centre_eV": -2.62, "lower_mark_eV": -5.9, "upper_mark_eV": -0.8}}, "shares_within_0.3_eV_of_the_valence_band_top_percent": {"C 2p": 70, "Cl 3p": 25, "O 2p": 3, "B 2p": 1, "the rest": 1}, "shares_within_0.3_eV_of_the_conduction_band_bottom_percent": {"C 2p": 69, "B 2p": 16, "O 2p": 6, "Cl 3p": 3, "H 1s": 1, "the rest": 6}, "shares_of_the_highest_filled_state_percent": {"C 2p": 68, "Cl 3p": 27, "O 2p": 3, "B 2p": 1, "the rest": 1}, "shares_of_the_lowest_empty_state_percent": {"C 2p": 66, "B 2p": 18, "O 2p": 6, "Cl 3p": 3, "H 1s": 1, "the rest": 6}}, "structure": {"cell": {"a": 13.762, "b": 5.995, "c": 8.552, "beta": 99.07}, "sites": [["C", "4e", 0.1491, 0.1569, 0.2277], ["C", "4e", 0.1544, 0.5531, 0.6606], ["C", "4e", 0.2195, 0.2296, 0.3517], ["C", "4e", 0.2334, 0.6895, 0.7179], ["C", "4e", 0.2969, 0.0887, 0.4091], ["C", "4e", 0.3061, 0.6225, 0.8429], ["H", "4e", 0.0978, 0.6078, 0.5656], ["H", "4e", 0.2134, 0.1063, 0.9019], ["H", "4e", 0.238, 0.6472, 0.1649], ["H", "4e", 0.3514, 0.1469, 0.5063], ["H", "4e", 0.4306, 0.6597, 0.1257], ["H", "4e", 0.4653, 0.0539, 0.8575], ["B", "4e", 0.3932, 0.7182, 0.4033], ["O", "4e", 0.415, 0.5505, 0.3054], ["O", "4e", 0.4511, 0.7364, 0.5482], ["Cl", "4e", 0.0528, 0.1662, 0.6547]], "relaxed_in": "r²SCAN+rVV10", "starting_structure": "a measured one from the Crystallography Open Database"}, "ground_state": {"method": "r²SCAN+rVV10", "program": "our DFT code", "energy_above_hull_meV_per_atom": 185, "magnetic_order": "none"}, "notes_on_the_results": {"notes": ["The remaining notes are on the crystal's structure and ground state.", "Its volume ends 8% smaller and its cell's a ends 6% shorter than in the measured structure from which it began. The calculation leaves out thermal and zero-point expansion."]}, "run_times": {"this_property": ["Our DFT code, r²SCAN+rVV10 single point with density of states (64 atoms, 45 k-points, 280-point k-mesh for the density of states): 2.4 min on 16 vCPUs (Intel Xeon)."]}}